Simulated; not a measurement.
{"formula": "RbCuZrSe3", "space_group": "Cmcm", "property": "relaxed structure and ground state", "method": {"name": "LAK", "program": "VASP 6.6.1", "in_general": "The crystal is relaxed with density functional theory in VASP, a plane-wave PAW code, using LAK, a meta-GGA functional, with spin. DFT starts from a learned potential's guess (PET-MAD or PET-OMat) where that lies near the starting structure, and from the starting structure too where the guess goes far. A few collinear magnetic orders are tried wherever a moment survives, and the relaxation keeps the starting symmetry unless such an order lowers it. All this is at 0 K, for perfectly ordered crystals, without zero-point energy, spin–orbit coupling, a Hubbard U or long-range dispersion forces. VASP gives the energies, forces and stresses, and our own optimiser moves the atoms and the cell, with the stress corrected for the finite cutoff."}, "structure": {"cell": {"a": 3.974, "b": 15.344, "c": 10.349}, "sites": [["Rb", "4c", 0, 0.2543, 0.25], ["Cu", "4c", 0, 0.5324, 0.25], ["Zr", "4a", 0, 0, 0], ["Se", "4c", 0, 0.9368, 0.25], ["Se", "8f", 0, 0.3812, 0.5525]], "relaxed_in": "LAK", "starting_structure": "a calculated one from the Alexandria database", "before_relaxation": {"space_group": "Cmcm", "cell": {"a": 3.933, "b": 15.591, "c": 10.269}, "sites": [["Rb", "4c", 0, 0.2526, 0.25], ["Cu", "4c", 0, 0.5312, 0.25], ["Zr", "4a", 0, 0, 0], ["Se", "4c", 0, 0.9361, 0.25], ["Se", "8f", 0, 0.3829, 0.5531]]}}, "values": {"volume_Å3_per_atom": 26.29, "density_g_per_cm3": 5.02, "formation_energy_eV_per_atom": -1.288, "band_gap_eV": 0.63, "least_direct_gap_eV": 0.63, "magnetic_order": "none"}, "notes_on_the_results": {"notes": ["Relaxed RbCuZrSe₃: space group Cmcm, 12 atoms in the primitive cell, 26.29 Å³ per atom, 5.02 g/cm³", "Neighbours: Rb has 8 Se (2 at 3.43, 4 at 3.53 and 2 at 3.69 Å). Cu has 4 Se (2 at 2.44 and 2 at 2.47 Å) and 4 Zr at 3.30 Å [CuSe₄ tetrahedron, angles 107 to 114°]. Zr has 6 Se (4 at 2.75 and 2 at 2.76 Å) and 4 Cu at 3.30 Å [ZrSe₆ octahedron]. Se1 has 2 Cu at 2.47 Å (107° apart), 2 Zr at 2.76 Å and 2 Rb at 3.43 Å. Se2 has 1 Cu at 2.44 Å, 2 Zr at 2.75 Å and 3 Rb (2 at 3.53 and 1 at 3.69 Å). The shortest Rb–Cu distance is 3.94 Å, Rb–Rb 3.97 Å, Cu–Cu 3.97 Å and Zr–Zr 3.97 Å.", "Formation energy: −1.288 eV per atom, from bcc Rb (space group Im-3m), fcc Cu (space group Fm-3m), hcp Zr (space group P6_3/mmc) and trigonal Se (space group P3_121).", "Magnetism: no moments survive from a start with parallel spins.", "Band gap (LAK): 0.63 eV, direct, at Γ."]}, "run_times": {"this_calculation": ["The learned potential PET-MAD, first guess at the structure, which DFT may not use (12 atoms): 10 s on 4 vCPUs (Intel Xeon).", "VASP, LAK single point, 3 runs (12 atoms): from 6.3 min (20 k-points, spin-polarised, light settings) to 11 min (80 k-points) on 4 vCPUs (Intel Xeon), summing to 27 min.", "The learned potential PET-OMat, finite-difference Hessian to precondition DFT's relaxation (12 atoms): 8 s on 4 vCPUs (Intel Xeon).", "VASP, LAK relaxation (12 atoms, 48 k-points, 8 steps): 8.7 min on 16 vCPUs (AMD EPYC).", "VASP, LAK single point with band energies (12 atoms, 80 k-points, bands at 107 k-points): 12 min on 16 vCPUs (Intel Xeon).", "Together these used 7.4 vCPU-hours."]}}